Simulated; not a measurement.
{"formula": "NiCl2", "space_group": "R-3m", "property": "relaxed structure and ground state", "method": {"name": "r²SCAN+rVV10", "program": "dft", "in_general": "The crystal is relaxed with density functional theory in a plane-wave PAW code, using r²SCAN+rVV10, with spin. That is r²SCAN, a meta-GGA functional, with the nonlocal rVV10 term for dispersion forces. DFT starts from a learned potential's guess (PET-MAD or PET-OMat) where that lies near the starting structure, and from the starting structure too where the guess goes far. A few collinear magnetic orders are tried wherever a moment survives, and the relaxation keeps the starting symmetry unless such an order lowers it. All this is at 0 K, for perfectly ordered crystals, without zero-point energy, spin–orbit coupling or a Hubbard U."}, "values": {"volume_Å3_per_atom": 19.62, "density_g_per_cm3": 3.66, "formation_energy_eV_per_atom": -1.13, "cohesive_energy_eV_per_atom": 3.64, "band_gap_eV": 2.34, "least_direct_gap_eV": 2.52, "magnetic_order": "antiferromagnetic", "net_spin_moment_μB_per_formula_unit": 0.0, "largest_atomic_spin_moment_μB": 1.59}, "structure": {"cell": {"a": 3.449, "c": 17.14}, "sites": [["Ni", "3a", 0, 0, 0], ["Cl", "6c", 0, 0, 0.2564]], "relaxed_in": "r²SCAN+rVV10", "starting_structure": "a measured one from the Crystallography Open Database", "before_relaxation": {"space_group": "R-3m", "cell": {"a": 3.483, "c": 17.4}, "sites": [["Ni", "3a", 0, 0, 0], ["Cl", "6c", 0, 0, 0.2551]]}}, "measured": ["Measured at an unlisted temperature: a = 3.483 Å and c = 17.400 Å (Ferrari et al., Acta Crystallographica 16, 846, 1963; COD 2310380). The relaxed volume is 3.4% smaller. In the measured cell, the relaxed fractional coordinates put every atom within 0.03 Å of its measured place."], "notes_on_the_results": {"notes": ["Relaxed NiCl₂: space group R-3m, 3 atoms in the primitive cell, 19.62 Å³ per atom, 3.66 g/cm³", "Neighbours: Ni has 6 Cl at 2.39 Å [NiCl₆ octahedron]. Cl has 3 Ni at 2.39 Å. The shortest Ni–Ni distance is 3.45 Å.", "The strongest bonds, judged by their lengths, form layers, and the shortest contact between those is Cl–Cl at 3.66 Å.", "Formation energy: −1.130 eV per atom, from ferromagnetic fcc Ni (space group Fm-3m) and Cl₂ molecules.", "Cohesive energy: 3.64 eV per atom, from free atoms. The elements' own are Ni 4.91, Cl 1.31. The calculated values leave out spin–orbit coupling.", "Magnetism: antiferromagnetic, with no net moment. Spins are parallel out to 5.97 Å, and opposed in all of the Ni–Ni pairs at 6.05 Å and in none at 6.90 Å. The spins form alternating (001) layers, 5.7 Å apart. The moments within atomic spheres, whose radii are about 0.4 of each atom's shortest bond and so grow with it, are Ni ±1.59, Cl ±0.17 μB.", "This is the lowest state found from eight collinear starts. On the structure relaxed from parallel spins, rougher runs with fewer k-points give the states these energies in meV per Ni, by the share of Ni–Ni pairs that are opposed: this order (none at 3.45 Å, none at 5.97 Å and all at 6.06 Å), −2.1; parallel, 0; 1/3 at 3.45 Å, 2/3 at 5.97 Å and 1/6 at 6.06 Å, +5.6; 2/3 at 3.45 Å, 1/3 at 5.97 Å and 1/3 at 6.06 Å, +16.4. With each relaxed and with the full k-points, this state lies 2.2 meV per Ni below parallel spins. The list leaves out further states, from +17.3 up.", "Band gap (r²SCAN+rVV10): 2.34 eV, indirect. The least direct gap is 2.52 eV. That is in the zone of the magnetic cell, which is twice as large as the crystal's primitive cell and folds its bands."]}, "run_times": {"this_calculation": ["r²SCAN+rVV10 single point, 10 runs: from 2 s (3 atoms, 108 k-points, light settings) to 10 s (12 atoms, 32 k-points, spin-polarised, light settings) on 4 vCPUs (AMD EPYC), summing to 63 s.", "r²SCAN+rVV10 single point (12 atoms, 64 k-points, spin-polarised, light settings): 3 s on 16 vCPUs (AMD EPYC).", "r²SCAN+rVV10 relaxation, 2 runs (3 atoms, 196 k-points, spin-polarised): 15 s (2 steps) and 38 s (9 steps) on 4 vCPUs (AMD EPYC).", "r²SCAN+rVV10 relaxation, 2 runs (spin-polarised): 6 s (3 atoms, 784 k-points, 2 steps) and 27 s (6 atoms, 392 k-points, 6 steps) on 16 vCPUs.", "r²SCAN+rVV10 single point with band energies (6 atoms, 392 k-points, bands at 60 k-points, spin-polarised): 10 s on 16 vCPUs (Intel Xeon).", "r²SCAN+rVV10 single point with band energies, 2 runs (6 atoms, 392 k-points, spin-polarised): 17 s (bands at 26 k-points) and 20 s (bands at 47 k-points) on 4 vCPUs (AMD EPYC).", "Together these used 22 vCPU-minutes."]}}